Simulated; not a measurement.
{"formula": "CaBiIn2O6", "space_group": "R3", "property": "magnetic ground state among collinear orders", "method": {"name": "r²SCAN", "program": "dft", "known_error": "On insulators without a U in our tests, it told rightly whether a magnet has a net moment or is an antiferromagnet in 124 of 135, missed measured ordered moments by 0.4 μB on average, and gave an order to 9 of 22 that really have none. Its competing phases and elements may have used any of our builds. Put on one zero, their energies agreed within 0.13 meV per atom in nine of ten, but about one magnetic run in fifty ended in another state."}, "notes": ["The moments are spins alone, and a site's is that within a sphere whose radius is about 0.4 of its atom's shortest bond.", "A label such as O1 counts that element's sites, in the structure's order.", "The values with spin–orbit coupling rest on a further run, with no atom moved and the spins started along c. All the others leave it out.", "The gap of an oxide of Zn, Cd, In or tetravalent Sn in r²SCAN is often half the real one."], "caution": "Some of these results are doubtful; see the notes after them.", "structure": {"cell": {"a": 5.694, "c": 14.73}, "sites": [["Ca", "3a", 0, 0, 0], ["Bi", "3a", 0, 0, 0.492], ["In", "3a", 0, 0, 0.2783], ["In", "3a", 0, 0, 0.7794], ["O", "9b", 0.0255, 0.3089, 0.8797], ["O", "9b", 0.0328, 0.7347, 0.3848]], "relaxed_in": "r²SCAN", "starting_structure": "a calculated one from the Alexandria database"}, "values": {"magnetic_order": "antiferromagnetic", "kind_of_order_is_decided_in_this_method": true, "net_moment_μB_per_formula_unit": 0.0, "site_moments_μB": {"Bi": [0.11, -0.11], "O1": [0.18, -0.18], "O2": [0.06, -0.06]}, "with_spin_orbit": {"sizes_of_spin_moments_μB": {"O": {"from": 0.06, "to": 0.18}}}, "without_it_on_the_same_k_points": {"sizes_of_spin_moments_μB": {"O": {"from": 0.06, "to": 0.18}}}, "list_of_orders": [{"order": "the ground state's order (spins opposed in none of the O1–O1 pairs at 2.93 Å and all at 4.93 Å)", "energy_meV_per_magnetic_atom": -2.8}, {"order": "spins opposed in 2/3 of the O1–O1 pairs at 2.93 Å and 2/3 at 4.93 Å", "energy_meV_per_magnetic_atom": -2.5}, {"order": "spins opposed in 2/3 of the O1–O1 pairs at 2.93 Å and 1/3 at 4.93 Å", "energy_meV_per_magnetic_atom": -2.0}, {"order": "parallel spins", "energy_meV_per_magnetic_atom": 0}]}, "ground_state": {"method": "r²SCAN", "program": "dft", "energy_above_hull_meV_per_atom": 61}, "notes_on_the_results": {"notes": ["By their coarse meshes of k-points, the list's energies can be several meV off.", "Spins are parallel out to 3.67 Å, and opposed in all of the Bi–O1 pairs at 4.53 Å and in all of the O1–O1 pairs at 4.93 Å.", "This is the lowest state found from seven collinear starts. The list's distances and energies, per magnetic atom, are from rougher runs with fewer k-points, on the structure relaxed from parallel spins. With the full k-points, and relaxed only where that promised a gain, this state lies 2.6 meV per magnetic atom below parallel spins. Relaxing this order promised next to no gain, so its structure is the one to which the parallel start relaxed. The list leaves out the state without moments, which lies at +23. The atoms that count as magnetic here are all of the Bi and half of the O.", "By the formula's charges, its Bi has a partly filled s shell, so in the real crystal those ions may split into two valences, and have no moments. In our tests the lowest forms of BaBiO₃, SrBiO₃ and BiO₂ had two Bi sites and no moments."]}}